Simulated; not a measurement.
{"formula": "AgIr3O9", "space_group": "P2_1/m", "property": "electric field gradients and quadrupole couplings", "method": {"name": "r²SCAN", "program": "dft", "known_error": "These runs use the DFT code's usual PAW data, as the ground state did."}, "notes": ["The gradients are for atoms at rest. Vzz is the tensor's principal value of largest size. A coupling is the size of eQVzz/h, for the isotope's tabulated quadrupole moment Q (Stone, IAEA, INDC(NDS)-0833, 2021). A site's number counts its element's sites in the structure's order.", "Spin–orbit coupling is left out, which can move the gradients at and beside Ir. In our tests it moved some heavy elements' by next to nothing, and Bi's in Bi₂Se₃ by over half.", "The gradients are those of the magnetic state, whose order, uneven filling of the orbitals or slight distortion can give a site a gradient or an asymmetry that the structure's symmetry forbids. Where it makes a site's atoms differ, the largest is given. An NQR line leaves out the hyperfine field of that order, which would split it.", "The gradient at Ir depends on how its open d shell is filled, which spin–orbit coupling, left out here, can change. In our tests on four salts of Fe with nearly degenerate d orbitals, the splittings were mostly 1.6 to 3 times too large.", "The remaining notes are on the crystal's structure and ground state.", "Without a U, r²SCAN can turn an insulating oxide or halide with moments into a metal.", "The magnetic orders were compared without spin–orbit coupling, which is strong on Ir, and can change which is lowest.", "r²SCAN can give a metal moments that are too large, or that the real one lacks, and can choose the wrong order."], "caution": "Some of these results are doubtful; see the notes after them.", "values": {"sites": {"Ag": {"Vzz_1e21_V_per_m2": 2.38, "asymmetry": 0.03}, "Ir1": {"Vzz_1e21_V_per_m2": 19.0, "asymmetry": 0.13, "Vzz_axis": "at 57° to its shortest bond (to O)", "isotope": "191Ir", "quadrupole_coupling_size_MHz": 375, "highest_NQR_line_MHz": 188}, "Ir2": {"Vzz_1e21_V_per_m2": 9.47, "asymmetry": 0.89, "Vzz_axis": "at 40° to its shortest bond (to O)", "isotope": "191Ir", "quadrupole_coupling_size_MHz": 187, "highest_NQR_line_MHz": 105}, "O1": {"Vzz_1e21_V_per_m2": -9.29, "asymmetry": 0.81, "isotope": "17O", "quadrupole_coupling_size_MHz": 5.75, "highest_NQR_line_MHz": 1.57}, "O2": {"Vzz_1e21_V_per_m2": 8.16, "asymmetry": 0.45, "isotope": "17O", "quadrupole_coupling_size_MHz": 5.05, "highest_NQR_line_MHz": 1.46}, "O3": {"Vzz_1e21_V_per_m2": 8.36, "asymmetry": 0.37, "isotope": "17O", "quadrupole_coupling_size_MHz": 5.18, "highest_NQR_line_MHz": 1.51}, "O4": {"Vzz_1e21_V_per_m2": 9.3, "asymmetry": 0.41, "isotope": "17O", "quadrupole_coupling_size_MHz": 5.75, "highest_NQR_line_MHz": 1.67}, "O5": {"Vzz_1e21_V_per_m2": -6.02, "asymmetry": 0.55, "isotope": "17O", "quadrupole_coupling_size_MHz": 3.73, "highest_NQR_line_MHz": 1.06}, "O6": {"Vzz_1e21_V_per_m2": 7.93, "asymmetry": 0.81, "isotope": "17O", "quadrupole_coupling_size_MHz": 4.91, "highest_NQR_line_MHz": 1.34}}}, "structure": {"cell": {"a": 5.209, "b": 7.216, "c": 7.979, "beta": 92.69}, "sites": [["Ag", "2e", 0.0182, 0.25, 0.4672], ["Ir", "2a", 0, 0, 0], ["Ir", "4f", 0.4722, 0.0004, 0.6945], ["O", "2e", 0.1248, 0.25, 0.9829], ["O", "2e", 0.3465, 0.25, 0.6794], ["O", "2e", 0.3975, 0.25, 0.3047], ["O", "4f", 0.1624, 0.5675, 0.7952], ["O", "4f", 0.2717, 0.5382, 0.4785], ["O", "4f", 0.3173, 0.5597, 0.1162]], "relaxed_in": "r²SCAN", "starting_structure": "a calculated one from the Alexandria database"}, "ground_state": {"method": "r²SCAN", "program": "dft", "energy_above_hull_meV_per_atom": 95, "magnetic_order": "antiferromagnetic"}, "notes_on_the_results": {"notes": ["By Löwdin's projections in the DFT code, Ir1's d orbitals hold 6.69 electrons, and dxy + dx²−y² − (dxz + dyz)/2 − dz² is +0.14, with z along the axis of Vzz; Ir2's d orbitals hold 6.72 electrons, and dxy + dx²−y² − (dxz + dyz)/2 − dz² is +0.08, with z along the axis of Vzz. These counts move charge from anions to cations, so they compare only between sites with like neighbours, and to about 0.03 electron. A positive imbalance makes Vzz more positive, but uneven p orbitals, which aren't counted, often outweigh it.", "The gradient at Ir1 and Ir2 is less sure than the known error says.", "At Ag, O1, O2, O3, O4, O5 and O6, a coarser mesh of k-points may change the gradient by up to a quarter, or by 0.04 × 10²¹ V/m² where it is small.", "Where the asymmetry is near 1, Vzz's sign and axis say little."]}, "run_times": {"this_property": ["r²SCAN single point with electric field gradients (26 atoms, 350 k-points, spin-polarised): 2.9 min on 16 vCPUs (Intel Xeon).", "r²SCAN single point with electric field gradients on a coarser k-mesh as a check (26 atoms, 200 k-points, spin-polarised): 96 s on 16 vCPUs (Intel Xeon).", "r²SCAN single point (26 atoms, 320 k-points, spin-polarised): 7.4 min on 16 vCPUs (Intel Xeon).", "Together these used 3.2 vCPU-hours."]}}